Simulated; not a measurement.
{"material": "YGe on ZnO(0001)", "family": "contacts to zinc oxide and gallium oxide", "design": {"semiconductor": "ZnO", "face": "(0001)", "contact": "YGe"}, "name": "YGe on ZnO(0001)", "semiconductor": "ZnO", "semiconductor_face": "(0001)", "contact": "YGe", "contact_structure": "CrB type", "contact_space_group": "Cmcm", "spin": "none, so any magnetic order is left out", "terminating_element": null, "segregated_element": null, "method": "Periodic cells of alternating semiconductor and contact, each with two interfaces and its own orientation of the contact, which takes the strain. The learned potential PET-MAD chose each cell's endings and arrangement. Our DFT code then relaxed all but the semiconductor's middle in r²SCAN (PAW, 480 eV). A barrier joins r²SCAN's Fermi level to the bulk's HSE06 band edges through the electrostatic potential in that middle, with spin–orbit coupling in the valence edge. It is the named face's, and the interface energy is the mean of that face's and the opposite one's. The interface energy is against the bulk semiconductor and the strained contact, whose strain energy is the learned potential's, at the chemical potentials given, and against the pure element for any added atoms. A relaxation has settled once its forces are under 0.12 eV/Å and the next step promises under 0.03 eV, or once they are under 0.35 eV/Å and two steps have gained under 0.03 eV.", "check_against_measurements": {"summary": "This method failed its comparison with measurements on such contacts. Against published electron barriers of 28 contacts on ZnO and β-Ga₂O₃, it was 0.57 eV off (root mean square), and 0.28 eV too low on average. The difference between two contacts was 0.75 eV off, which is worse than the 0.25 eV of predicting none, as it makes barriers vary with the metal far more than measured ones do. Compounds and interface energies are unchecked. That comparison came before the search was made to favour stoichiometric faces, and a rerun of most of its cases was still worse than predicting none. The calculated gaps of ZnO and β-Ga₂O₃ are only 2.50 and 4.19 eV, against a measured 3.35 (as quoted in Allen's thesis, University of Canterbury, 2008) and 4.88 (as quoted by Mock et al., Physical Review B 96, 245205, 2017), so hole barriers are probably too low. So these values are this method's, and aren't known to be a real contact's.", "properties": {}}, "notes": ["on this polar face the barrier is rough, as the potential's slope in the semiconductor's middle is followed in a straight line to the face", "every interface is clean and at 0 K; the search lets the outer 3 to 4 Å of each crystal mix, which for a reactive metal can take up most or all of the contact, as that may be only 11 Å thick", "the search is short and can miss the lowest arrangement, and the barriers have no image lowering or band bending", "the k-mesh is shifted to leave out the zone's centre, so states at a band's very edge aren't sampled; a negative barrier means that the Fermi level lies in the band, and its size is rough", "VASP supplied the band edges' small steps from the k-mesh to the true extrema, and the spin–orbit shift", "the search could add or remove outer atoms, so the element that meets the contact needn't be the one that usually ends this face"], "caution": "Some of these results are doubtful; see the notes after them.", "electron_barrier_eV": -0.31, "hole_barrier_eV": 2.81, "hse06_band_gap_eV": 2.5, "interface_energy_J_per_m2": -5.11, "values_are": "means over the cells", "cells_without_a_result": 0, "barrier_standard_error_eV": 0.27, "barrier_standard_error_is": "from the 0.27 eV by which such a contact's cells usually scatter", "chemical_potentials_against_the_elements_eV": {"Zn": -1.64, "O": -1.64, "Y": -1.0, "Ge": -1.0}, "cells": [{"contact_face": "(010)", "contact_strains_percent": [-0.1, -6.2], "area_angstrom2": 63.6, "formula": "Ge16O64Y27Zn56", "electron_barrier_eV": -0.31, "hole_barrier_eV": 2.81, "interface_energy_J_per_m2": -5.11, "rough_electron_barrier_at_the_opposite_face_eV": -0.16, "depth_of_the_deepest_atom_whose_bonding_differs_from_the_bulks_angstrom": 5.8, "k_mesh": [4, 4, 1], "largest_force_eV_per_angstrom": 0.104, "relaxation_settled": true, "thickest_mixed_layer_angstrom": 4.0, "contact_atoms": 43, "contact_atoms_over_3.6_angstrom_from_the_semiconductors": 16, "structure_from_the_learned_potential": {"lattice_angstrom": [[-1.619, 8.415, 0.0], [-6.478, -5.61, 0.0], [-1.769, -5.529, 38.32]], "species": ["Ge", "Ge", "Ge", "Ge", "Y", "Y", "Y", "Y", "O", "O", "O", "O", "O", "O", "Y", "Y", "Y", "Y", "Y", "O", "O", "Zn", "Zn", "Zn", "Zn", "Zn", "Zn", "Zn", "O", "O", "O", "O", "O", "O", "O", "Zn", "Zn", "Zn", "Zn", "Zn", "Zn", "Zn", "O", "O", "O", "O", "O", "O", "O", "Zn", "Zn", "Zn", "Zn", "Zn", "Zn", "Zn", "O", "O", "O", "O", "O", "O", "O", "Zn", "Zn", "Zn", "Zn", "Zn", "Zn", "Zn", "O", "O", "O", "O", "O", "O", "O", "Zn", "Zn", "Zn", "Zn", "Zn", "Zn", "Zn", "O", "O", "O", "O", "O", "O", "O", "Zn", "Zn", "Zn", "Zn", "Zn", "Zn", "Zn", "O", "O", "O", "O", "O", "O", "O", "Zn", "Zn", "Zn", "Zn", "Zn", "Zn", "Zn", "Zn", "Zn", "Zn", "O", "Zn", "Zn", "Zn", "O", "Zn", "Y", "O", "Y", "O", "O", "O", "Y", "Y", "O", "Y", "Y", "O", "O", "O", "O", "O", "O", "O", "Y", "Y", "Y", "Y", "Ge", "Ge", "Ge", "Ge", "Ge", "Ge", "Ge", "Ge", "Y", "Y", "Y", "Y", "Y", "Y", "Y", "Y", "Ge", "Ge", "Ge", "Ge"], "cartesian_positions_angstrom": [[-4.066, 5.74, -16.484], [-4.895, 0.27, -16.43], [-1.487, 2.805, -16.324], [-7.272, 2.96, -16.366], [-1.979, 0.012, -15.301], [-1.327, 5.639, -15.287], [-4.557, 3.012, -15.003], [-5.09, -2.341, -15.022], [-2.939, 4.248, -14.159], [-3.47, -1.081, -13.982], [-5.705, 4.584, -13.667], [-6.596, -1.185, -13.662], [-2.026, 6.961, -13.521], [-5.579, 1.718, -13.281], [-1.687, 3.05, -12.891], [-7.13, 3.259, -12.769], [-3.968, 5.775, -12.759], [-3.917, 0.399, -12.491], [-7.062, 0.299, -12.116], [-2.301, 4.765, -11.537], [-3.059, -1.2, -11.144], [-1.416, -0.488, -10.217], [-6.56, -3.838, -10.179], [-5.461, 4.463, -10.072], [-5.079, -0.899, -10.111], [-3.179, 2.005, -10.058], [-6.577, 2.123, -9.977], [-1.224, 3.979, -9.969], [-1.619, -0.91, -8.26], [-4.868, 4.683, -8.219], [-1.606, 4.638, -8.184], [-6.471, -3.763, -8.136], [-4.844, -0.951, -8.169], [-6.477, 1.899, -8.051], [-3.238, 1.88, -8.101], [-3.232, 5.627, -7.628], [-6.476, -0.003, -7.512], [-3.227, -0.024, -7.526], [-1.664, 8.407, -7.46], [-4.84, 2.836, -7.462], [-4.865, -2.81, -7.492], [-1.601, 2.77, -7.432], [-4.85, -2.804, -5.542], [-6.48, -0.001, -5.553], [-3.239, -0.008, -5.562], [-4.852, 2.816, -5.518], [-0.014, -0.006, -5.513], [-1.616, 2.807, -5.498], [-3.237, 5.615, -5.632], [-6.465, -3.743, -4.884], [-1.636, 4.694, -4.901], [-4.863, -0.932, -4.896], [-6.477, 1.868, -4.896], [-1.633, -0.957, -4.896], [-3.24, 1.853, -4.89], [-4.835, 4.693, -4.898], [-6.478, -3.74, -2.929], [-1.619, 4.675, -2.929], [-4.858, -0.935, -2.929], [-6.478, 1.87, -2.929], [-1.619, -0.935, -2.929], [-3.239, 1.87, -2.929], [-4.858, 4.675, -2.929], [-4.858, -2.805, -2.296], [-6.478, 0.0, -2.296], [-3.239, 0.0, -2.296], [-4.858, 2.805, -2.296], [0.0, 0.0, -2.296], [-1.619, 2.805, -2.296], [-3.239, 5.61, -2.296], [-4.858, -2.805, -0.316], [-6.478, 0.0, -0.316], [-3.239, 0.0, -0.316], [-4.858, 2.805, -0.316], [0.0, 0.0, -0.316], [-1.619, 2.805, -0.316], [-3.239, 5.61, -0.316], [-6.478, -3.74, 0.316], [-1.619, 4.675, 0.316], [-4.858, -0.935, 0.316], [-6.478, 1.87, 0.316], [-1.619, -0.935, 0.316], [-3.239, 1.87, 0.316], [-4.858, 4.675, 0.316], [-6.478, -3.74, 2.296], [-1.619, 4.675, 2.296], [-4.858, -0.935, 2.296], [-6.478, 1.87, 2.296], [-1.619, -0.935, 2.296], [-3.239, 1.87, 2.296], [-4.858, 4.675, 2.296], [-4.858, -2.805, 2.929], [-6.478, 0.0, 2.929], [-3.239, 0.0, 2.929], [-4.858, 2.805, 2.929], [0.0, 0.0, 2.929], [-1.619, 2.805, 2.929], [-3.239, 5.61, 2.929], [-4.831, -2.773, 4.878], [-6.472, 0.051, 4.912], [-3.293, -0.021, 4.915], [-4.894, 2.787, 4.915], [0.034, -0.019, 4.94], [-1.591, 2.796, 4.96], [-3.251, 5.596, 4.941], [-6.278, -3.825, 5.655], [-1.592, 4.769, 5.584], [-4.919, -0.942, 5.587], [-6.484, 1.864, 5.768], [-1.632, -0.908, 5.463], [-3.384, 1.808, 5.638], [-4.893, 4.664, 5.592], [-1.598, 2.686, 7.052], [-4.959, 3.563, 7.857], [-3.405, 5.466, 7.736], [-1.779, -1.018, 7.461], [-3.353, 0.264, 7.846], [-5.186, -2.944, 7.921], [-7.142, -0.791, 8.034], [-4.979, -0.982, 7.674], [-5.86, 1.416, 8.256], [-0.321, 0.248, 8.598], [-2.288, 0.754, 9.602], [-2.724, 2.959, 9.71], [-7.339, 1.662, 9.832], [-5.476, -3.851, 9.739], [-0.987, 4.194, 9.938], [-5.856, 2.964, 11.144], [-1.894, 5.86, 11.307], [-3.534, 4.108, 11.456], [-6.164, -2.554, 11.452], [-2.974, 0.122, 11.573], [-1.368, 1.641, 12.215], [-4.607, -1.21, 12.25], [-4.321, 1.656, 12.255], [-7.074, 1.668, 12.467], [-1.772, -1.389, 12.522], [-4.924, -4.007, 12.644], [-0.942, 4.486, 12.724], [-2.681, 3.063, 13.312], [-5.804, 0.267, 13.58], [-3.444, -2.568, 13.607], [-0.159, 0.255, 13.652], [-3.004, 0.248, 15.091], [-2.179, 5.806, 15.103], [-5.359, 3.0, 15.096], [-6.224, -2.572, 15.119], [-0.944, 4.436, 16.796], [-4.182, 1.618, 16.804], [-1.771, -1.175, 16.757], [-4.975, -3.987, 16.76], [-3.772, 4.425, 17.201], [-7.024, 1.628, 17.167], [-4.592, -1.184, 17.21], [-1.346, 1.628, 17.178], [-0.94, 4.435, 19.756], [-4.181, 1.606, 19.725], [-1.754, -1.191, 19.733], [-4.984, -3.972, 19.735], [-3.773, 4.396, 20.201], [-7.029, 1.67, 20.24], [-4.551, -1.213, 20.294], [-1.362, 1.636, 20.151]]}, "structure_relaxed_in_r2scan": {"lattice_angstrom": [[-1.619, 8.415, 0.0], [-6.478, -5.61, 0.0], [-1.801, -5.476, 38.333]], "species": ["Ge", "Ge", "Ge", "Ge", "Y", "Y", "Y", "Y", "O", "O", "O", "O", "O", "O", "Y", "Y", "Y", "Y", "Y", "O", "O", "Zn", "Zn", "Zn", "Zn", "Zn", "Zn", "Zn", "O", "O", "O", "O", "O", "O", "O", "Zn", "Zn", "Zn", "Zn", "Zn", "Zn", "Zn", "O", "O", "O", "O", "O", "O", "O", "Zn", "Zn", "Zn", "Zn", "Zn", "Zn", "Zn", "O", "O", "O", "O", "O", "O", "O", "Zn", "Zn", "Zn", "Zn", "Zn", "Zn", "Zn", "O", "O", "O", "O", "O", "O", "O", "Zn", "Zn", "Zn", "Zn", "Zn", "Zn", "Zn", "O", "O", "O", "O", "O", "O", "O", "Zn", "Zn", "Zn", "Zn", "Zn", "Zn", "Zn", "O", "O", "O", "O", "O", "O", "O", "Zn", "Zn", "Zn", "Zn", "Zn", "Zn", "Zn", "Zn", "Zn", "Zn", "O", "Zn", "Zn", "Zn", "O", "Zn", "Y", "O", "Y", "O", "O", "O", "Y", "Y", "O", "Y", "Y", "O", "O", "O", "O", "O", "O", "O", "Y", "Y", "Y", "Y", "Ge", "Ge", "Ge", "Ge", "Ge", "Ge", "Ge", "Ge", "Y", "Y", "Y", "Y", "Y", "Y", "Y", "Y", "Ge", "Ge", "Ge", "Ge"], "cartesian_positions_angstrom": [[-4.081, 5.706, -16.489], [-4.856, 0.201, -16.445], [-1.47, 2.713, -16.314], [-7.241, 2.905, -16.362], [-1.893, -0.067, -15.183], [-1.357, 5.532, -15.304], [-4.541, 2.966, -14.965], [-5.091, -2.387, -14.981], [-2.932, 4.195, -14.089], [-3.442, -1.102, -13.922], [-5.689, 4.563, -13.647], [-6.578, -1.255, -13.656], [-2.035, 6.954, -13.566], [-5.559, 1.694, -13.28], [-1.684, 2.997, -12.796], [-7.088, 3.269, -12.688], [-3.97, 5.749, -12.718], [-3.878, 0.348, -12.413], [-7.055, 0.288, -12.192], [-2.31, 4.85, -11.487], [-2.939, -1.181, -11.125], [-1.334, -0.413, -10.279], [-6.624, -3.741, -10.163], [-5.537, 4.382, -10.061], [-5.181, -0.825, -10.055], [-3.197, 2.083, -10.06], [-6.534, 2.016, -9.975], [-1.318, 4.03, -9.957], [-1.602, -0.877, -8.298], [-4.892, 4.685, -8.223], [-1.629, 4.672, -8.145], [-6.482, -3.748, -8.111], [-4.861, -0.938, -8.137], [-6.475, 1.898, -8.034], [-3.24, 1.895, -8.098], [-3.265, 5.667, -7.665], [-6.489, 0.008, -7.485], [-3.217, -0.01, -7.565], [-1.66, 8.417, -7.473], [-4.839, 2.844, -7.464], [-4.872, -2.801, -7.493], [-1.608, 2.794, -7.438], [-4.854, -2.801, -5.532], [-6.483, 0.003, -5.525], [-3.239, -0.003, -5.578], [-4.852, 2.822, -5.509], [-0.016, 0.001, -5.512], [-1.62, 2.815, -5.493], [-3.247, 5.627, -5.64], [-6.47, -3.737, -4.891], [-1.65, 4.704, -4.91], [-4.855, -0.926, -4.904], [-6.48, 1.88, -4.901], [-1.636, -0.948, -4.907], [-3.241, 1.854, -4.9], [-4.835, 4.701, -4.906], [-6.478, -3.74, -2.929], [-1.619, 4.675, -2.929], [-4.858, -0.935, -2.929], [-6.478, 1.87, -2.929], [-1.619, -0.935, -2.929], [-3.239, 1.87, -2.929], [-4.858, 4.675, -2.929], [-4.858, -2.805, -2.296], [-6.478, 0.0, -2.296], [-3.239, 0.0, -2.296], [-4.858, 2.805, -2.296], [0.0, 0.0, -2.296], [-1.619, 2.805, -2.296], [-3.239, 5.61, -2.296], [-4.858, -2.805, -0.316], [-6.478, 0.0, -0.316], [-3.239, 0.0, -0.316], [-4.858, 2.805, -0.316], [0.0, 0.0, -0.316], [-1.619, 2.805, -0.316], [-3.239, 5.61, -0.316], [-6.478, -3.74, 0.316], [-1.619, 4.675, 0.316], [-4.858, -0.935, 0.316], [-6.478, 1.87, 0.316], [-1.619, -0.935, 0.316], [-3.239, 1.87, 0.316], [-4.858, 4.675, 0.316], [-6.478, -3.74, 2.296], [-1.619, 4.675, 2.296], [-4.858, -0.935, 2.296], [-6.478, 1.87, 2.296], [-1.619, -0.935, 2.296], [-3.239, 1.87, 2.296], [-4.858, 4.675, 2.296], [-4.858, -2.805, 2.929], [-6.478, 0.0, 2.929], [-3.239, 0.0, 2.929], [-4.858, 2.805, 2.929], [0.0, 0.0, 2.929], [-1.619, 2.805, 2.929], [-3.239, 5.61, 2.929], [-4.81, -2.791, 4.889], [-6.48, -0.003, 4.896], [-3.291, -0.042, 4.902], [-4.902, 2.771, 4.897], [0.036, -0.045, 4.925], [-1.602, 2.77, 4.93], [-3.247, 5.582, 4.92], [-6.274, -3.847, 5.63], [-1.617, 4.736, 5.571], [-4.914, -0.952, 5.619], [-6.481, 1.817, 5.738], [-1.63, -0.934, 5.486], [-3.365, 1.803, 5.59], [-4.857, 4.64, 5.625], [-1.572, 2.667, 7.031], [-4.98, 3.664, 7.935], [-3.527, 5.639, 8.097], [-1.814, -0.94, 7.454], [-3.373, 0.344, 7.804], [-5.244, -2.922, 7.922], [-7.182, -0.792, 8.007], [-4.994, -0.946, 7.692], [-5.946, 1.495, 8.202], [-0.374, 0.263, 8.676], [-2.359, 0.846, 9.593], [-2.726, 3.062, 9.709], [-7.258, 1.672, 9.8], [-5.533, -3.834, 9.74], [-0.942, 4.229, 9.927], [-5.826, 2.978, 11.17], [-1.883, 5.875, 11.299], [-3.503, 4.104, 11.52], [-6.166, -2.541, 11.474], [-2.973, 0.147, 11.582], [-1.36, 1.647, 12.231], [-4.598, -1.193, 12.266], [-4.326, 1.661, 12.279], [-7.067, 1.679, 12.46], [-1.754, -1.367, 12.486], [-4.908, -3.991, 12.622], [-0.927, 4.501, 12.706], [-2.651, 3.073, 13.363], [-5.794, 0.283, 13.593], [-3.416, -2.56, 13.596], [-0.153, 0.253, 13.655], [-2.991, 0.248, 15.094], [-2.189, 5.811, 15.109], [-5.358, 3.036, 15.114], [-6.212, -2.575, 15.137], [-0.95, 4.441, 16.806], [-4.188, 1.622, 16.804], [-1.778, -1.18, 16.773], [-4.981, -3.983, 16.8], [-3.777, 4.429, 17.228], [-7.03, 1.632, 17.188], [-4.595, -1.183, 17.239], [-1.349, 1.633, 17.194], [-0.94, 4.433, 19.773], [-4.181, 1.608, 19.736], [-1.766, -1.182, 19.753], [-4.981, -3.97, 19.774], [-3.759, 4.408, 20.214], [-7.03, 1.672, 20.216], [-4.559, -1.203, 20.308], [-1.36, 1.637, 20.153]]}}], "notes_on_the_results": {"known_limit": "This design's search didn't favour stoichiometric faces.", "notes": ["in cell 1 one or more of the contact's atoms have at least four O neighbours, as in their oxide, which the mixed layer's thickness can miss; the barrier is that of this reacted interface", "in cell 1 the two interfaces together hold much more O than the semiconductor's formula gives, as the search could add and remove atoms; a real contact with less O to draw on could have another barrier", "the chemical potentials given are in the middle of the range that the two crystals allow; the search could add or remove atoms at those, as if from a reservoir, and the interface energy includes what that gained; had the two crystals been their only source, with pure elements left over, the same cells would give about −2.1 J/m², or less if those elements reacted in turn", "at electron barriers under 0.37 eV the Fermi level is inside r²SCAN's own conduction band, whose electrons may hold the barrier up", "in its cell the two crystals have mixed, so the interface isn't abrupt: the barrier there is that of the mixed layer found, and not of the contact's own crystal and face, and the interface energy includes the heat of that reaction, as far as this thin cell and short search let it go"]}, "run_times": ["structure search with the learned potential PET-MAD, 5 runs (120 to 193 atoms): 500 to 834 s each on 16 vCPUs (AMD EPYC).", "r²SCAN relaxation in our DFT code (163 atoms): 223 s on 16 vCPUs (AMD EPYC).", "r²SCAN single point in our DFT code (163 atoms): 777 s on 16 vCPUs (AMD EPYC)."]}